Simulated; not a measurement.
{"formula": "BaCa3Mg8", "space_group": "R3m", "property": "relaxed structure and formation energy", "method": {"name": "r²SCAN", "program": "dft", "known_error": "On alloys and other crystals with few anions or none in our tests, it missed measured formation enthalpies by 0.05 eV per atom and volumes by 1.5% on average. Its competing phases and elements may have used any of our builds. Put on one zero, their energies agreed within 0.13 meV per atom in nine of ten, but about one magnetic run in fifty ended in another state."}, "notes": ["A learned potential took the relaxation's first steps, and DFT finished it. No distortion of lower symmetry was looked for, except any that an order of spins or orbitals brings, so the crystal may be unstable against one.", "The hull is built from a list of measured and predicted phases of these elements, in the same method. Most of those were relaxed by a learned potential and then loosely by DFT, which in a few left the potential's cell as it was.", "The states at the Fermi level are averaged over about 0.1 eV.", "A label such as Ca1 counts that element's sites, in the structure's order.", "The formation energy is relative to bcc Ba, fcc Ca and hcp Mg.", "Our list of phases has no other structure of this formula, so none was compared."], "structure": {"cell": {"a": 6.311, "c": 31.041}, "sites": [["Ba", "3a", 0, 0, 0], ["Ca", "3a", 0, 0, 0.1261], ["Ca", "3a", 0, 0, 0.4991], ["Ca", "3a", 0, 0, 0.6224], ["Mg", "3a", 0, 0, 0.3114], ["Mg", "3a", 0, 0, 0.8124], ["Mg", "9b", 0.1656, 0.8344, 0.3978], ["Mg", "9b", 0.1681, 0.8319, 0.8933]], "relaxed_in": "r²SCAN", "before_relaxation": {"source": "a calculated one from the Alexandria database", "space_group": "R3m", "cell": {"a": 6.31, "c": 31.028}, "sites": [["Ba", "3a", 0, 0, 0], ["Ca", "3a", 0, 0, 0.1263], ["Ca", "3a", 0, 0, 0.4994], ["Ca", "3a", 0, 0, 0.6225], ["Mg", "3a", 0, 0, 0.3114], ["Mg", "3a", 0, 0, 0.8124], ["Mg", "9b", 0.1654, 0.8346, 0.3978], ["Mg", "9b", 0.1679, 0.8321, 0.8935]]}}, "values": {"formation_energy_eV_per_atom": -0.107, "energy_above_hull_meV_per_atom": 16, "cohesive_energy_eV_per_atom": 1.94, "band_gap_eV": 0.0, "states_at_fermi_level_per_eV_per_atom": 0.73, "unenhanced_sommerfeld_coefficient_mJ_per_K2_per_mol_of_atoms": 1.71, "density_g_per_cm3": 2.1, "volume_Å3_per_atom": 29.74, "magnetic_order": "none", "dimensions_of_bonding": 3, "is_polar": true, "nearest_neighbours_Å": {"Mg–Mg": 3.11, "Ca–Mg": 3.61, "Ba–Mg": 3.71}, "neighbours": {"Ba": "12 Mg (3 at 3.71, 6 at 3.74 and 3 at 3.79 Å) and 4 Ca (3 at 3.89 and 1 at 3.92 Å)", "Ca1": "12 Mg (3 at 3.61 and 9 at 3.69 Å), 3 Ca at 3.85 Å and 1 Ba at 3.92 Å", "Ca2": "12 Mg (3 at 3.63, 6 at 3.68 and 3 at 3.70 Å) and 4 Ca (1 at 3.83 and 3 at 3.85 Å)", "Ca3": "12 Mg (6 at 3.70, 3 at 3.71 and 3 at 3.84 Å), 1 Ca at 3.83 Å and 3 Ba at 3.89 Å", "Mg1": "6 Mg (3 at 3.19 and 3 at 3.24 Å), 3 Ba at 3.71 Å and 3 Ca at 3.71 Å [icosahedron]", "Mg2": "6 Mg (3 at 3.11 and 3 at 3.12 Å) and 6 Ca (3 at 3.69 and 3 at 3.70 Å) [icosahedron]", "Mg3": "6 Mg at 3.12 to 3.24 Å, 4 Ca (1 at 3.63, 2 at 3.69 and 1 at 3.84 Å) and 2 Ba at 3.74 Å [icosahedron]", "Mg4": "6 Mg at 3.11 to 3.19 Å, 5 Ca (1 at 3.61, 2 at 3.68 and 2 at 3.70 Å) and 1 Ba at 3.79 Å [icosahedron]"}, "lowest_mixture_of_other_formulas": [{"formula": "CaMg2", "space_group": "P6_3/mmc", "share_of_atoms": 0.75, "formation_energy_eV_per_atom": -0.131, "structure_is_from": "the Materials Project"}, {"formula": "BaMg2", "space_group": "P6_3/mmc", "share_of_atoms": 0.25, "formation_energy_eV_per_atom": -0.097, "structure_is_from": "the Materials Project"}], "energy_above_that_mixture_meV_per_atom": 16}, "notes_on_the_results": {"notes": ["The relaxed crystal is itself among the listed phases, one from Alexandria.", "No moments survive from a start with parallel spins."]}, "run_times": {"relaxation_and_ground_state": ["The learned potential PET-MAD, first guess at the structure, which DFT may not use (12 atoms): 13 s on 4 vCPUs (Intel Xeon).", "r²SCAN single point, 4 runs (12 atoms): from 12 s (108 k-points, light settings) to 35 s (36 k-points, spin-polarised) on 4 vCPUs (AMD EPYC), summing to 1.7 min.", "r²SCAN relaxation (12 atoms, 108 k-points, 4 steps): 9 s on 16 vCPUs (AMD EPYC).", "r²SCAN single point with band energies (12 atoms, 196 k-points, bands at 88 k-points): 14 s on 16 vCPUs (AMD EPYC).", "Together these used 14 vCPU-minutes."]}}